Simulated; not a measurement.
{"kind": "a ferroelectric domain wall's energy and its barrier to moving", "material": "AgI", "phase": "wurtzite (P6₃mc), whose non-polar parent has flat hexagonal layers. That phase is assumed, and needn't be the stable one, nor switch in practice", "condition": "on its own relaxed lattice", "wall": "180° wall on (10-10), the zigzag inversion boundary IDB*", "method": "Plane-wave PAW DFT at 0 K, with no applied field and no zero-point energy, in our DFT code, whose builds are named with the runs below. The main method is r²SCAN+rVV10, on whose forces the structures were relaxed. The periodic cell has 36 sites and two walls, and is 36 Å long. Its first two vectors are the single domain's, and its third was free. The two domains were joined at a plane and relaxed, from 3 starts. The learned potential PET-MAD then relaxed 15 shaken or shifted copies of one wall, and DFT tried 1 of the other forms that it found. In these soft halides the lower structures that such a search finds are mostly no single flat wall, as further rows reverse or cations leave their columns, though some are another form of one. So the wall was kept as the plain join relaxed, in every method. The step is a climbing elastic band of 9 images, on which one wall moves by 3.99 Å to its next like place, everywhere at once. PET-MAD relaxed 4 starting paths, and DFT 2 of them, with steps that the potential proposed. All that was done again in r²SCAN and PBEsol, each from its own relaxed crystal. The values in LDA and HSE06 are single points on the main method's structures, stretched to each one's own lattice, which tend to agree better than separate relaxations would. Our DFT code's energies are on a 3×4×1 k-mesh through Γ, where the relaxations had it shifted, at a cutoff of 420 eV (330 in HSE06). Its search for lower electronic states was on for each of those points, which were closed shells, without spin. A real wall moves far more easily, by small nuclei and with the help of heat.", "numerical_checks": "In a few early wurtzites and PbTiO₃, VASP's wall energies and barriers on the same structures lay within 3% of these. In 19 walls a search three times as wide changed no energy by over 0.1%, and lowered no barrier by over 3.4 mJ/m² (7%). In short cells of 17 wurtzites and PbTiO₃ the RPA's wall energies lay 3 to 14% over r²SCAN's, and its barriers within 9%. In AgI, CuI and CuBr its energies were 25 to 290% higher, and its barriers up to 41%. In nine fluorites its energies lay within 3%, but for the Pbca wall's, which were about 10 mJ/m² (35 to 71%) lower, and its barriers were up to 54% higher. In longer cells GaN's values moved by under 1%, and the energy and barrier of PbTiO₃'s 90° wall by 1.5 and 11%.", "series": ["Domain walls in AgI, on its own relaxed lattice, changing the wall", "The 180° wall on (10-10), the zigzag inversion boundary IDB*, in bulk AgI that is strained across its polar axis, changing the biaxial strain", "The 180° wall on (10-10), the zigzag inversion boundary IDB*, in crystals of the wurtzite family on their own lattices, changing the crystal"], "lab_check": "No measured barrier or binding energy was found, nor any directly measured wall energy, so those are unchecked. The main method met five of six marks on walls' structure and gap, which were set beforehand. At GaN's (10-10) wall one domain's Ga layers lie 7.5 pm along c from the other's N layers, against a measured 8 ± 1 (7% less), and the wall expands by 4.7 pm, against 0 ± 4, which is the miss (1.7% of the planes' spacing; Labat et al., doi:10.1021/acsnano.5b03857). That plane is lower than (11-20), as is seen. The gap there is unchanged within 0.4%, where luminescence suggests a fall of 0.55% (arXiv:1607.04036). That met its mark only barely, so small changes of a gap shouldn't be trusted. In GaN with 31% Sc, the steps between facing columns are 2% larger for the metals, and 15% smaller for N, than those imaged in a film that its authors modelled at that share (arXiv:2312.08645).", "doubts": ["Some of these results are doubtful; see the notes after them."], "wall_energy_mJ_per_m2": {"r²SCAN+rVV10": 11.5, "r²SCAN": 24.1, "PBEsol": 25.2, "LDA": 19.9, "HSE06": 57.0}, "lower_structures_that_aren't_counted": "The search, or a dip in a band, lowered the cell by 57 mJ/m² in r²SCAN+rVV10, 12 mJ/m² in r²SCAN and 20 mJ/m² in PBEsol, so the plain join is only metastable there.", "barrier_to_one_step_mJ_per_m2": {"r²SCAN+rVV10": 50.4, "r²SCAN": 55.2, "PBEsol": 71.0, "LDA": 86.2, "HSE06": 71.1}, "agreement": "The methods agree on the sign of the wall's energy, and span 80% of the largest value. The methods agree on the sign of the barrier, and span 42% of the largest value.", "frame": "The wall lies in the xy plane, with the domain A above it and B below, and a step moves it upwards, so that B grows. From the non-polar parent, A's cations are shifted against its anions towards +x, and B's towards −x, and at a 90° wall both towards +z as well. A row is a line of atoms along x.", "in_r²SCAN+rVV10": {"single_domain": {"lattice_Å": {"a": 4.603, "c": 7.538}, "change_of_polarisation_as_the_wall_passes_by_Berry_phases_µC_per_cm2": 43.6}, "expansion_across_the_wall_pm": -15, "offset_of_A's_cation_lattice_from_B's_along_x_and_y_pm": [231, 0], "rows_across_the_wall": {"columns": "element, height above the wall (Å), shift along x (Å) from the middle of its three anions in the basal plane and the two along c", "rows": ["Ag -6.6 -0.950", "Ag -5.3 -0.950", "Ag -2.7 -0.909", "Ag -1.3 -1.091", "Ag 1.3 1.091", "Ag 2.7 0.908", "Ag 5.3 0.950", "Ag 6.6 0.949"]}, "bonds_and_charges": {"about": "An ion's neighbours are the counter-ions within 1.27 times the mean of its three shortest bonds.", "in_a_domain": {"Ag": {"ions_by_number_of_neighbours": {"4": 2}, "shortest_mean_longest_bond_Å": [2.819, 2.822, 2.824], "least_and_most_Bader_charge": [0.34, 0.34]}, "I": {"least_and_most_Bader_charge": [-0.34, -0.34]}}, "within_2.9_Å_of_the_wall": {"Ag": {"ions_by_number_of_neighbours": {"4": 4}, "shortest_mean_longest_bond_Å": [2.802, 2.831, 2.911], "least_and_most_Bader_charge": [0.33, 0.34]}, "I": {"least_and_most_Bader_charge": [-0.34, -0.33]}}, "the_same_at_the_top_of_the_step": {"Ag": {"ions_by_number_of_neighbours": {"3": 1, "4": 2}, "shortest_mean_longest_bond_Å": [2.733, 2.829, 2.95], "least_and_most_Bader_charge": [0.33, 0.34]}, "I": {"least_and_most_Bader_charge": [-0.37, -0.3]}}}, "step": {"wall's_area_in_the_cell_Å2": 34.7, "images'_energies_meV": [0, 7, 24, 65, 103, 29, 10, 111, 54, 9, 0], "share_of_the_step's_dipole_by_formal_charges": [0.0, 0.0, 0.0, 0.04, 0.15, 0.39, 0.59, 0.8, 0.94, 0.99, 1.0], "furthest_move": "Ag, by 2.19 Å", "order": "The cell's 2 moving rows go one after another."}}, "in_r²SCAN": {"lattice_Å": {"a": 4.651, "c": 7.596}, "change_of_polarisation_as_the_wall_passes_by_Berry_phases_µC_per_cm2": 42.5}, "in_PBEsol": {"lattice_Å": {"a": 4.561, "c": 7.453}, "change_of_polarisation_as_the_wall_passes_by_Berry_phases_µC_per_cm2": 44.3}, "beyond_DFT": {"about": "Single points in a shorter cell, of 20 atoms, on the main method's structures and lattice. The RPA is on r²SCAN's orbitals, at 570 eV with a screening cutoff of 400 eV, and its convergence wasn't tested. Our DFT code warned of large_rpa_mesh_correction.", "wall_energy_and_barrier_mJ_per_m2": {"RPA": [35, 60], "r²SCAN": [28, 52]}}, "band_edges": {"about": "On the k-mesh, with the potentials lined up in the middles of the domains.", "r²SCAN+rVV10": {"gap_of_a_single_domain_eV": 1.788, "gap_of_the_cell_with_walls_eV": 1.744, "shifts_of_its_valence_and_conduction_edges_eV": [-0.01, -0.05]}, "HSE06": {"gap_of_a_single_domain_eV": 2.532, "gap_of_the_cell_with_walls_eV": 2.464, "shifts_of_its_valence_and_conduction_edges_eV": [0.0, -0.07]}}, "structure_in_r²SCAN+rVV10": {"about": "The atoms within 5.5 Å of the plane where the domains were joined, in Å.", "cell": [[7.538, 0.0, 0.0], [0.0, 4.603, 0.0], [0.0, 2.307, 35.571]], "atoms": ["Ag 2.539 -0.001 -5.263", "I -0.282 0.000 -5.227", "Ag -1.201 0.001 -2.560", "I 3.504 -0.001 -2.610", "Ag 2.477 2.300 -1.321", "I -0.323 2.303 -1.207", "Ag 1.137 2.304 1.311", "I 3.937 2.301 1.198", "Ag 4.814 4.603 2.551", "I 0.110 4.605 2.600", "Ag 1.076 4.606 5.252", "I 3.897 4.604 5.218"]}, "notes_on_the_results": {"doubts": ["The values are those of the plain join, though the search found a lower structure in at least one functional.", "In PBEsol: The band passes a form that lies at least 23 meV below both its ends (13% of its height), which the values leave out.", "A barrier is its band's top over that join, and the images can step over a well. "]}, "run_times": ["r²SCAN+rVV10 relaxation of the unit cell in our DFT code, with starts or steps proposed by the learned potential PET-MAD, and its Berry phases (4 atoms): 77 s on 8 vCPUs (Intel Xeon).", "r²SCAN+rVV10 relaxations and elastic bands of a clean wall in our DFT code, with starts or steps proposed by the learned potential PET-MAD, 4 runs (20 to 36 atoms): 319 to 1,600 s each on 16 vCPUs (AMD EPYC, Intel Xeon 6975P-C).", "r²SCAN+rVV10 single points in our DFT code, with a search for lower electronic states (36 atoms): 207 s on 16 vCPUs (Intel Xeon 6975P-C).", "LDA relaxation of the unit cell in our DFT code, with starts or steps proposed by the learned potential PET-MAD, and its Berry phases (4 atoms): 58 s on 8 vCPUs (Intel Xeon).", "LDA single points in our DFT code, with a search for lower electronic states (36 atoms): 38 s on 16 vCPUs (Intel Xeon 6975P-C).", "HSE06 relaxation of the unit cell in our DFT code, with starts or steps proposed by the learned potential PET-MAD (4 atoms): 90 s on 8 vCPUs (Intel Xeon).", "HSE06 single points in our DFT code, with a search for lower electronic states (36 atoms): 27 s on one H100.", "r²SCAN relaxation of the unit cell in our DFT code, with starts or steps proposed by the learned potential PET-MAD, and its Berry phases (4 atoms): 77 s on 8 vCPUs (Intel Xeon).", "r²SCAN relaxations and elastic bands of a clean wall in our DFT code, with starts or steps proposed by the learned potential PET-MAD, 2 runs (36 atoms): 645 to 1,040 s each on 16 vCPUs (AMD EPYC, Intel Xeon).", "r²SCAN single points in our DFT code, with a search for lower electronic states (36 atoms): 144 s on 16 vCPUs (Intel Xeon 6975P-C).", "PBEsol relaxation of the unit cell in our DFT code, with starts or steps proposed by the learned potential PET-MAD, and its Berry phases (4 atoms): 32 s on 8 vCPUs (AMD EPYC).", "PBEsol relaxations and elastic bands of a clean wall in our DFT code, with starts or steps proposed by the learned potential PET-MAD, 2 runs (36 atoms): 1,496 to 3,692 s each on 16 vCPUs (AMD EPYC 9755, Intel Xeon).", "PBEsol single points in our DFT code, with a search for lower electronic states (36 atoms): 85 s on 16 vCPUs (Intel Xeon).", "single point with r²SCAN, then the RPA, in our DFT code, 3 runs (20 atoms): 82 to 98 s each on one H100."]}